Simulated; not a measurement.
{"formula": "LaMg2N2", "space_group": "P-3m1", "property": "orbital make-up of the electronic states", "method": {"name": "r²SCAN, with Löwdin's projections of the states", "program": "our DFT code", "known_error": "In our tests on 61 crystals, our DFT code and VASP agreed within 0.05 eV on a centre and 1 point on a share nine times in ten, but another choice of orbitals often changes a share by 10 to 60% of itself, and typically moves a centre by 0.1 eV, or by 0.3 for an early metal's d and 0.7 for a metal's p."}, "notes": ["Our DFT code projects the states on free atoms' orbitals, made orthogonal by Löwdin's method, and our own script averages over energy, so counts and shares are approximate.", "A shell's centre is the mean energy of the middle 80% of its filled states, over all its element's atoms, and its marks are the means around their 10% and 90% points. Its count includes its share of the bonds, so a formally empty shell has one too.", "What a shell has below the lowest energy that is counted, as in the 2s bands of N, O and F, is left out, so its count can be short.", "Energies are from the Fermi level, and states are counted down to −12 eV. A shell may have gaps between its marks, so its centre is a mean and needn't be a level. Weight in a distant band can pull a mark far out, and the centre too.", "Densities of states are of both spins, and are converged to about 5%, except beside narrow peaks and in dips. Those at the Fermi level are averaged over about 0.1 eV, so beside a steep edge they take in its tail.", "The rest of the states lies in shells that aren't named, such as most elements' outer s, or in no orbital, as between the atoms. Most metals' empty p shells aren't projected on, so their neighbours' counts and shares take in part of that weight.", "The d shell of La is wide enough to take in part of the neighbours' states, so its weight in the filled states and at the Fermi level can be too high.", "The f shell of La is empty in the free atom, so its count is mixed in from other states, and its weight in the filled states and at the Fermi level depends much on the projection."], "structure": {"cell": {"a": 3.561, "c": 6.49}, "sites": [["La", "1a", 0, 0, 0], ["Mg", "2d", "1/3", "2/3", 0.3687], ["N", "2d", "1/3", "2/3", 0.7134]], "relaxed_in": "r²SCAN", "starting_structure": "a calculated one from the Open Quantum Materials Database"}, "values": {"filled_shells": {"La 5d": {"electrons_per_atom": 2.0, "centre_eV": -2.52, "lower_mark_eV": -5.1, "upper_mark_eV": -0.2}, "La 4f": {"electrons_per_atom": 0.2, "centre_eV": -2.52, "lower_mark_eV": -4.6, "upper_mark_eV": -0.2}, "N 2p": {"electrons_per_atom": 4.6, "centre_eV": -3.44, "lower_mark_eV": -5.0, "upper_mark_eV": -2.5}}, "states_at_the_fermi_level_per_eV_per_atom": 0.26, "mean_states_per_eV_per_atom_in_ranges_from_the_fermi_level": {"−1.5 to 0 eV": 0.13, "−0.3 to 0 eV": 0.23, "0 to 0.3 eV": 0.33, "0 to 1.5 eV": 0.26}, "shares_at_the_fermi_level_percent": {"La 5d": 70, "N 2p": 13, "La 4f": 11, "the rest": 6}, "states_at_the_fermi_level_per_eV_per_atom_of_its_element": {"La 5d": 0.9, "La 4f": 0.14, "N 2p": 0.084}}, "ground_state": {"method": "r²SCAN", "program": "our DFT code", "energy_above_hull_meV_per_atom": 149, "magnetic_order": "none"}, "notes_on_the_results": {"notes": ["Within 1.5 eV of the Fermi level the density of states, per eV and atom and averaged over about 0.1 eV, is highest (0.35) at +0.20 eV. It stays above half of that from −0.78 to +0.53 eV. Unaveraged, it is under 0.002, as in a gap or a very light band, from about −2.26 to −1.11 eV."]}, "run_times": {"this_property": ["Our DFT code, r²SCAN single point with density of states (5 atoms, 864 k-points, 4,410-point k-mesh for the density of states): 11 s on 4 vCPUs (AMD EPYC)."]}}